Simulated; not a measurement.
{"formula": "Cs2MgU2S6", "space_group": "C2/m", "property": "band gap", "method": {"name": "HSE06, without phonons or spin–orbit coupling", "program": "dft", "known_error": "We have no test on such magnets, and in our tests on four magnetic dioxides of actinides HSE06 missed the measured gap by 0.3 eV on average."}, "notes": ["HSE06 with spin–orbit coupling isn't set up here for magnets.", "Spin–orbit coupling, which is left out, splits a partly filled f shell, and may change this gap markedly.", "The remaining notes are on the crystal's structure and ground state.", "A partly filled 5f shell has several states in r²SCAN, and a calculation can end in one that is up to 0.1 eV per atom above the lowest, with another gap and another ranking of the magnetic orders.", "The ground state's moments on uranium are the spins alone, without the orbital moments that spin–orbit coupling brings. The real moments on uranium, and their order, may be quite different, or they may vanish.", "r²SCAN puts the filled 5f levels of uranium too high and the empty ones too low, which can close a gap, and then makes its magnetic order unreliable.", "r²SCAN+rVV10 can give a metal moments that are too large, or that the real one lacks, and can choose the wrong order."], "caution": "The crystal's structure or ground state is in some doubt; see the notes after the results.", "values": {"band_gap_eV": 2.32, "gap_type": "direct", "valence_top_at": "Γ", "conduction_bottom_at": "Γ", "least_direct_gap_eV": 2.32, "band_gap_with_spin_orbit_eV": null}, "structure": {"cell": {"a": 6.86, "b": 11.878, "c": 8.47, "beta": 105.4}, "sites": [["Cs", "4g", 0, 0.1641, 0], ["Mg", "2c", 0, 0, 0.5], ["U", "4h", 0, 0.3341, 0.5], ["S", "4i", 0.2713, 0, 0.3262], ["S", "8j", 0.2243, 0.1673, 0.6774]], "relaxed_in": "r²SCAN+rVV10", "starting_structure": "a calculated one from the Alexandria database"}, "ground_state": {"method": "r²SCAN+rVV10", "program": "dft", "energy_above_hull_meV_per_atom": 26, "band_gap_eV": 0.0, "band_gap_with_spin_orbit_eV": 0.0, "magnetic_order": "ferromagnetic", "kind_of_order_is_decided_in_this_method": false}, "notes_on_the_results": {"notes": ["Both edges belong to the majority spin.", "The structure was relaxed as a metal's, since r²SCAN+rVV10 leaves it no gap.", "The remaining notes are on the crystal's structure and ground state.", "The magnetic order is undecided, since the lowest states are too close to rank with confidence.", "The ground state's bands, in r²SCAN+rVV10, touch or overlap only slightly, and that functional can close a real gap."]}, "run_times": {"this_property": ["HSE06 single point with band energies, with its SCF unconverged, 2 runs (11 atoms, 48 k-points, bands at 7 k-points, spin-polarised): 48 to 79 s each on 16 vCPUs (AMD EPYC).", "PBEsol+U single point, 6 runs (11 atoms, 12 k-points, spin-polarised): 10 to 89 s each on 4 vCPUs (AMD EPYC), summing to 5.3 min.", "PBEsol+U search for the lowest filling of the orbitals (11 atoms, 12 k-points, spin-polarised, light settings): 48 s on 4 vCPUs (AMD EPYC).", "HSE06 single point with band energies (11 atoms, 48 k-points, bands at 7 k-points, spin-polarised): 8.4 min on 32 vCPUs (AMD EPYC).", "Together these used 5.5 vCPU-hours."]}}